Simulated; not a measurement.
{"formula": "Fe6NiGaN2", "space_group": "Fm-3m", "property": "orbital make-up of the electronic states", "method": {"name": "r²SCAN, with Löwdin's projections of the states", "program": "our DFT code", "known_error": "In our tests on 61 crystals, our DFT code and VASP agreed within 0.05 eV on a centre and 1 point on a share nine times in ten, but another choice of orbitals often changes a share by 10 to 60% of itself, and typically moves a centre by 0.1 eV, or by 0.3 for an early metal's d and 0.7 for a metal's p."}, "notes": ["Our DFT code projects the states on free atoms' orbitals, made orthogonal by Löwdin's method, and our own script averages over energy, so counts and shares are approximate.", "A shell's centre is the mean energy of the middle 80% of its filled states, over all its element's atoms, and its marks are the means around their 10% and 90% points. Its count includes its share of the bonds, so a formally empty shell has one too.", "What a shell has below the lowest energy that is counted, as in the 2s bands of N, O and F, is left out, so its count can be short.", "Energies are from the Fermi level, and states are counted down to −12 eV, or −17 for Ga 4s. A shell may have gaps between its marks, so its centre is a mean and needn't be a level. Weight in a distant band can pull a mark far out, and the centre too.", "Densities of states are of both spins, and are converged to about 5%, except beside narrow peaks and in dips. Those at the Fermi level are averaged over about 0.1 eV, so beside a steep edge they take in its tail.", "The rest of the states lies in shells that aren't named, such as most elements' outer s, or in no orbital, as between the atoms. Most metals' empty p shells aren't projected on, so their neighbours' counts and shares take in part of that weight.", "The remaining notes are on the crystal's structure and ground state.", "r²SCAN can give a metal moments that are too large, or that the real one lacks, and can choose the wrong order."], "values": {"filled_shells": {"Fe 3d": {"electrons_per_atom": 6.6, "centre_eV": -2.83, "lower_mark_eV": -5.7, "upper_mark_eV": -0.7}, "Ni 3d": {"electrons_per_atom": 8.8, "centre_eV": -1.98, "lower_mark_eV": -3.6, "upper_mark_eV": -0.8}, "Ga 4s": {"electrons_per_atom": 1.3, "centre_eV": -7.95, "lower_mark_eV": -9.2, "upper_mark_eV": -3.7}, "Ga 4p": {"electrons_per_atom": 2.7, "centre_eV": -3.82, "lower_mark_eV": -6.7, "upper_mark_eV": -1.4}, "N 2p": {"electrons_per_atom": 4.3, "centre_eV": -6.98, "lower_mark_eV": -8.8, "upper_mark_eV": -3.1}}, "states_at_the_fermi_level_per_eV_per_atom": 0.92, "mean_states_per_eV_per_atom_in_ranges_from_the_fermi_level": {"−1.5 to 0 eV": 0.81, "−0.3 to 0 eV": 0.82, "0 to 0.3 eV": 0.71, "0 to 1.5 eV": 0.69}, "shares_at_the_fermi_level_percent": {"Fe 3d": 79, "Ni 3d": 10, "N 2p": 2, "Ga 4p": 1, "Ga 4s": 1, "the rest": 6}, "states_at_the_fermi_level_per_eV_per_atom_of_its_element": {"Fe 3d": 1.21, "Ni 3d": 0.95, "Ga 4s": 0.075, "Ga 4p": 0.12, "N 2p": 0.11}}, "structure": {"cell": {"a": 7.561}, "sites": [["Fe", "24d", 0, 0.25, 0.25], ["Ni", "4a", 0, 0, 0], ["Ga", "4b", 0.5, 0.5, 0.5], ["N", "8c", 0.25, 0.25, 0.25]], "relaxed_in": "r²SCAN", "starting_structure": "a calculated one, made by putting other elements into a structure from the Materials Project or the Crystallography Open Database and relaxing it with the learned potential PET-OMat"}, "ground_state": {"method": "r²SCAN", "program": "our DFT code", "energy_above_hull_meV_per_atom": 147, "magnetic_order": "ferromagnetic"}, "notes_on_the_results": {"notes": ["Within 1.5 eV of the Fermi level the density of states, per eV and atom and averaged over about 0.1 eV, is highest (1.38) at the upper end of that range. Within 1.5 eV of the Fermi level it is lowest (0.40) at +0.90 eV."]}, "run_times": {"this_property": ["Our DFT code, r²SCAN single point with density of states (10 atoms, 8×8×8 k-mesh, 15×15×15 k-mesh for the density of states, spin-polarised): 23 s on 16 vCPUs (Intel Xeon)."]}}